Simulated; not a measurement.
{"formula": "CsCa(N3)3·H2O", "space_group": "P-1", "property": "effective masses", "method": {"name": "r²SCAN without spin–orbit coupling or phonons, as the bare bands' conductivity masses, averaged over each edge's carriers at 300 K", "program": "The DFT code and BoltzTraP2 26.3.1", "known_error": "We have no test on bands as narrow as its holes', whose masses depend strongly on the functional, and whose real carriers often hop as small polarons, while in our tests the electrons' masses of 12 semiconductors were 8% off HSE06's."}, "notes": ["A carrier's mass is the harmonic mean over directions.", "The distance to the next band is the least at one k-point, among the states within 0.1 eV of the edge.", "Coordinates of k are in the reciprocal axes of the conventional cell.", "The remaining notes are on the crystal's structure and ground state.", "r²SCAN makes azides too stable beside N₂. So an azide can seem stable though the real one would release energy by giving off N₂.", "The gap in r²SCAN is typically 20 to 30% too narrow, by our tests."], "values": {"electron_mass_mₑ": 2.4, "electron_masses_by_direction_mₑ": {"at 15° from a": 1.0, "at 21° from the normal to the ac plane": 4.0, "at 4° from the normal to the ab plane": 27}, "electron_density_of_states_mass_mₑ": 4.4, "effective_density_of_conduction_states_at_300_K_per_cm3": 2.3e+20, "conduction_bottom_at": "near k = (0.49, 0.44, 0.2)", "distance_to_the_next_conduction_band_eV": 0.18, "hole_mass_mₑ": 7.1, "hole_masses_by_direction_mₑ": {"at 17° from [1−10]": 3.5, "at 15° from [101]": 11, "at 15° from [11−1]": 26}, "hole_density_of_states_mass_mₑ": 7.1, "effective_density_of_valence_states_at_300_K_per_cm3": 4.7e+20, "valence_top_at": "zone-boundary point k = (0.5, 0.5, 0)", "distance_to_the_next_valence_band_eV": 0.03}, "structure": {"cell": {"a": 6.835, "b": 7.569, "c": 8.793, "alpha": 71.24, "beta": 82.72, "gamma": 80.39}, "sites": [["Cs", "2i", 0.2424, 0.1806, 0.0956], ["Ca", "2i", 0.3097, 0.1871, 0.6], ["O", "2i", 0.1075, 0.4019, 0.7208], ["N", "2i", 0.0408, 0.8172, 0.4472], ["N", "2i", 0.1852, 0.8664, 0.4661], ["N", "2i", 0.2297, 0.6192, 0.893], ["N", "2i", 0.2559, 0.7743, 0.8705], ["N", "2i", 0.2799, 0.9313, 0.8504], ["N", "2i", 0.3077, 0.436, 0.3387], ["N", "2i", 0.3326, 0.9187, 0.4826], ["N", "2i", 0.3905, 0.5704, 0.2908], ["N", "2i", 0.4709, 0.7044, 0.2421], ["H", "2i", 0.026, 0.5419, 0.3113], ["H", "2i", 0.1565, 0.4909, 0.7612]], "relaxed_in": "r²SCAN", "starting_structure": "a measured one from the Crystallography Open Database"}, "ground_state": {"method": "r²SCAN", "program": "dft", "energy_above_hull_meV_per_atom": 206, "magnetic_order": "none"}, "notes_on_the_results": {"notes": ["The conduction band comes within 0.02 eV of its bottom at the zone-boundary point k = (0.5, 0.5, 0) too."]}, "run_times": {"this_property": ["r²SCAN single point with band energies, 6 runs (28 atoms, 24 k-points): from 8 s (bands at 1 k-point) to 32 s (bands at 320 k-points) on 16 vCPUs (AMD EPYC), summing to 2.2 min.", "BoltzTraP2, band interpolation and Boltzmann transport (28 atoms, 12 bands, 577 irreducible k-points): 10 s on 4 vCPUs (AMD EPYC).", "Together these used 36 vCPU-minutes."]}}